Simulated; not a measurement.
{"formula": "La2Ni2Sb", "space_group": "P4/mbm", "property": "relaxed structure and formation energy", "method": {"name": "r²SCAN", "program": "dft", "known_error": "On compounds other than oxides and halides in our tests, it missed measured formation enthalpies by 0.06 eV per atom and volumes by 1.6% on average. Its competing phases and elements may have used any of our builds. Put on one zero, their energies agreed within 0.13 meV per atom in nine of ten, but about one magnetic run in fifty ended in another state."}, "notes": ["A learned potential took the relaxation's first steps, and DFT finished it. No distortion of lower symmetry was looked for, except any that an order of spins or orbitals brings, so the crystal may be unstable against one.", "The values with spin–orbit coupling rest on a further run, with no atom moved. All the others leave it out.", "The hull is built from a list of measured and predicted phases of these elements, in the same method. Most of those were relaxed by a learned potential and then loosely by DFT, which in a few left the potential's cell as it was.", "In our tests the cohesive energies of 22 transition metals missed by 0.4 eV per atom on average, and a compound carries its elements' errors in proportion.", "The states at the Fermi level are averaged over about 0.1 eV.", "The formation energy is relative to double hcp La, ferromagnetic fcc Ni and rhombohedral Sb.", "Our list of phases has no other structure of this formula, so none was compared."], "values": {"formation_energy_eV_per_atom": -0.632, "energy_above_hull_meV_per_atom": 152, "cohesive_energy_eV_per_atom": 4.57, "band_gap_eV": 0.0, "states_at_fermi_level_per_eV_per_atom": 0.73, "unenhanced_sommerfeld_coefficient_mJ_per_K2_per_mol_of_atoms": 1.73, "density_g_per_cm3": 7.68, "volume_Å3_per_atom": 22.35, "magnetic_order": "none", "formation_energy_with_spin_orbit_eV_per_atom": -0.633, "band_gap_with_spin_orbit_eV": 0.0, "states_at_fermi_level_with_spin_orbit_per_eV_per_atom": 0.74, "dimensions_of_bonding": 3, "is_polar": false, "nearest_neighbours_Å": {"Ni–Ni": 2.42, "La–Ni": 2.94, "Ni–Sb": 2.96}, "neighbours": {"La": "6 Ni (2 at 2.94 and 4 at 3.05 Å), 4 Sb at 3.39 Å and 5 La at 3.82 Å", "Ni": "1 Ni at 2.42 Å, 6 La (2 at 2.94 and 4 at 3.05 Å) and 2 Sb at 2.96 Å", "Sb": "4 Ni at 2.96 Å and 8 La at 3.39 Å [distorted cuboctahedron]"}, "lowest_mixture_of_other_formulas": [{"formula": "La7Ni16", "space_group": "I-42m", "share_of_atoms": 0.511, "formation_energy_eV_per_atom": -0.278, "structure_is_from": "the Materials Project"}, {"formula": "LaSb", "space_group": "Fm-3m", "share_of_atoms": 0.311, "formation_energy_eV_per_atom": -1.534, "structure_is_from": "the Materials Project"}, {"formula": "La2NiSb", "space_group": "Pnma", "share_of_atoms": 0.178, "formation_energy_eV_per_atom": -0.92, "structure_is_from": "OQMD"}], "energy_above_that_mixture_meV_per_atom": 152}, "structure": {"cell": {"a": 7.382, "c": 4.102}, "sites": [["La", "4g", 0.1829, 0.6829, 0], ["Ni", "4h", 0.384, 0.884, 0.5], ["Sb", "2b", 0, 0, 0.5]], "relaxed_in": "r²SCAN", "before_relaxation": {"source": "a calculated one from the Alexandria database", "space_group": "P4/mbm", "cell": {"a": 7.406, "c": 4.101}, "sites": [["La", "4g", 0.1825, 0.6825, 0], ["Ni", "4h", 0.3824, 0.8824, 0.5], ["Sb", "2b", 0, 0, 0.5]]}}, "notes_on_the_results": {"notes": ["No lower state came from starting with parallel or opposed spins. The first, coarse run had moments, which died in the relaxation."]}, "run_times": {"relaxation_and_ground_state": ["The learned potential PET-OMat, first guess at the structure, which DFT may not use (10 atoms): 7 s on 4 vCPUs (Intel Xeon).", "r²SCAN single point, 9 runs (10 atoms): from 12 s (160 k-points, light settings) to 42 s (160 k-points, spin-polarised, light settings) on 4 vCPUs, summing to 3.3 min.", "r²SCAN single point, 3 runs (20 atoms, 96 k-points, spin-polarised, light settings): 14 to 34 s each on 16 vCPUs, summing to 63 s.", "r²SCAN relaxation, 2 runs (10 atoms, 225 k-points, spin-polarised, 5 steps): 16 to 18 s each on 16 vCPUs (AMD EPYC).", "r²SCAN single point with band energies (10 atoms, 192 k-points, bands at 128 k-points): 13 s on 16 vCPUs (AMD EPYC).", "r²SCAN single point with density of states (10 atoms, 108 k-points, 864-point k-mesh for the density of states): 31 s on 4 vCPUs (Intel Xeon).", "r²SCAN+SOC single point with density of states (10 atoms, 108 k-points, 864-point k-mesh for the density of states): 29 s on 16 vCPUs (AMD EPYC).", "Together these used 53 vCPU-minutes."]}}